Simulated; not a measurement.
{"formula": "Rb5Nb3OF18", "space_group": "I4cm", "property": "refractive index and optical absorption", "method": {"name": "r²SCAN by independent particles, moved to HSE06's gap, without excitons, local fields, phonons or spin–orbit coupling", "program": "dft", "known_error": "In our tests on 54 crystals with direct gaps over 1.2 eV, it missed the refractive index measured below the gap by 3% on average, while Abbe numbers were about a quarter too high, and absorption near the edge was often only half the measured."}, "notes": ["The onsets share the error of HSE06's gap. In our tests on 35 oxides of early transition metals to which it gave over 4 eV, HSE06's gap was always wider than the measured one, mostly an edge of absorption, by 1.0 eV on average.", "Coordinates of k are in the reciprocal axes of the conventional cell.", "The remaining notes are on the crystal's structure and ground state.", "In a wide-gap oxide of Ti, V, Nb, Ta, Mo or W, the gap in r²SCAN is typically 0 to 15% below the measured edge of absorption, by our tests."], "structure": {"cell": {"a": 15.425, "c": 7.81}, "sites": [["Rb", "4b", 0.5, 0, 0], ["Rb", "16d", 0.0835, 0.2216, 0.2224], ["Nb", "4a", 0, 0, 0.4964], ["Nb", "8c", 0.1558, 0.6558, 0.2621], ["O", "4a", 0, 0, 0.2677], ["F", "8c", 0.1352, 0.6352, 0.5062], ["F", "8c", 0.143, 0.643, 0.0157], ["F", "8c", 0.2396, 0.7396, 0.1719], ["F", "16d", 0.0287, 0.3596, 0.7463], ["F", "16d", 0.0456, 0.1158, 0.5257], ["F", "16d", 0.1101, 0.2311, 0.8328]], "relaxed_in": "r²SCAN", "starting_structure": "a calculated one from the Materials Project"}, "values": {"refractive_index_at_long_wavelengths": 1.53, "electronic_permittivity": 2.33, "refractive_index_at_589_nm": 1.54, "refractive_index_at_589_nm_by_polarisation": {"across c": 1.52, "along c": 1.56}, "birefringence_at_long_wavelengths": 0.036, "birefringence_at_589_nm": 0.04, "abbe_number": 59, "onset_of_direct_absorption_at_1_per_μm_eV": 6.79, "onset_above_band_gap_eV": 0.64, "onset_of_direct_absorption_at_10_per_μm_eV": 6.88, "direct_absorption_at_589_nm_per_μm": 0, "efficiency_of_an_ideal_solar_cell_0.5_μm_thick_by_direct_absorption_percent": 0.0}, "ground_state": {"method": "r²SCAN", "program": "dft", "energy_above_hull_meV_per_atom": 0, "magnetic_order": "none"}, "notes_on_the_results": {"notes": ["Every transition is moved up by 1.40 eV, which makes the least direct gap 6.16 eV, as in HSE06. That is also its band gap.", "The transition across r²SCAN's least direct gap, at the zone-boundary point k = (1, 0, 0), is forbidden or nearly so: its Kane energy 2|p|²/m is under 0.01 eV. The first transition at that point whose mean Kane energy is 1 eV or more lies 0.78 eV higher.", "Direct absorption that is under 1 per μm, but can still matter in a thick piece, begins at the least direct gap of 6.16 eV.", "Some polarisation reaches 1 per μm at 6.42 eV, and each has done so by 6.71 eV. But they don't all reach it at once until 6.94 eV. By axis, it is first reached at 6.42 eV across c and 6.70 eV along c.", "Up to 13 eV, the mean ε₂, smoothed by 0.1 eV, has 6 peaks, of which the lowest in energy and the most prominent are 1.3 at 7.0 eV, 4.3 at 8.4 eV, 2.6 at 11.4 eV and 2.8 at 12.2 eV."]}, "run_times": {"this_property": ["HSE06 single point with band energies (54 atoms, 3×3×3 k-mesh, bands at 2 k-points): 80 s on 32 vCPUs (AMD EPYC).", "r²SCAN single point with independent-particle optics (54 atoms, 24 k-points, 431 bands, k·p interpolation between the k-points): 2.3 min on 16 vCPUs (AMD EPYC).", "r²SCAN single point with independent-particle optics (54 atoms, 24 k-points, 1 k-point for the optics, 142 empty bands): 62 s on 16 vCPUs (AMD EPYC).", "Together these used 95 vCPU-minutes."]}}